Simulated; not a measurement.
{"formula": "VPd3", "space_group": "I4/mmm", "property": "barrier to an atom's migration", "of": {"atom": "Pd", "mechanism": "interstitial", "path": "the easiest"}, "method": {"name": "r²SCAN in a supercell, on paths from nudged elastic bands in the learned potential PET-OMat", "program": "The DFT code, with UPET 0.3.1 and ASE 3.30 for the paths"}, "notes": ["The barrier is the least energy, above the lowest form of one isolated interstitial, at which the hops that were found join into an endless path. The energy to make the interstitial, its binding to other defects, and zero-point motion are left out.", "The supercell has 64 atoms and repeats every 10.9 Å, with the crystal's lattice held. The interstitial is neutral, since the crystal is a metal.", "The potential's own figures, the hops' lengths and the size corrections come from structures that the learned potential PET-OMat relaxed and DFT didn't. The potential was trained on PBE.", "Each energy has its own size correction, for the strain between the defect and its periodic copies, which the potential finds in a cell of 320 atoms.", "PET-OMat takes no spins as input, and learned mostly from parallel ones.", "An element's sites are numbered in the order in which the structure lists them.", "The search follows a limited number of forms and hops, and can miss a lower path.", "Fixed settings of the search for hops, unless a run says otherwise: BFGS relaxes the defect's forms to 0.015 eV/Å or for 150 steps, whichever comes first. Each hop is first relaxed halfway along, in up to 5 of the roomiest ways past the atoms in between. Only hops that may bear on a barrier, and a few more, get a band, by one of those ways. Another way gets one only if its middle lies below that band's top, so a lower way can be missed. A band starts with 5 to 9 images between its ends, and has springs of 1 eV/Å² and the improved tangent. FIRE moves it to 0.3 eV/Å or for 25 steps, and then, with its top image climbing and looser limits for the others, to 0.04 eV/Å or for 80 steps. A band that passes a resting place is split there. A top image that hasn't settled is then moved on its own, by BFGS. A hop is given up if its ends relax to other places, if over 0.12 eV/Å is left on its top image, or if an atom jumps over 2.2 Å between images. In a larger cell BFGS relaxes each form and saddle to 0.01 eV/Å or for 110 steps, with a saddle kept from moving along its unstable mode, or along its band if none is found. It counts as lost there if its fastest atom's distance to one of its 4 nearest neighbours changes by over 0.3 Å. Any band still running 120 minutes into the search is stopped, and so is any relaxation at 180 minutes.", "Fixed settings of the denser bands in PET-OMat: up to 12 hops that still have no saddle, and may decide the easiest path or the barrier that was asked for, get such bands from two starts, and keep the lower. Those have 7 to 35 images between their ends, whatever number the run has set, and springs of 5 eV/Å². FIRE moves them whole for up to 250 steps, and only then do their top images climb, by BFGS. They are given up 220 minutes into the search, and in this potential the search's other two limits on time are 180 minutes longer than usual.", "Fixed settings of DFT's correction of a hop: it takes up to 10 quasi-Newton steps, which start from the potential's force constants and move no atom over 0.2 Å. They end once the next is predicted to change the energy by under 0.02 eV, or 0.06 after the last that is allowed, and that change is added. A saddle whose first forces reach 0.15 eV/Å (rms) is also tested by a step off it, if any step is left.", "The remaining notes are on the crystal's structure and ground state.", "r²SCAN can give a metal moments that are too large, or that the real one lacks, and can choose the wrong order."], "structure": {"cell": {"a": 3.849, "c": 7.827}, "sites": [["V", "2a", 0, 0, 0], ["Pd", "2b", 0, 0, 0.5], ["Pd", "4d", 0, 0.5, 0.25]], "relaxed_in": "r²SCAN", "starting_structure": "a measured one from the Crystallography Open Database"}, "values": {"barrier_eV": 0.3, "path_crosses_the_crystal": "in all three directions", "hops_calculated_in_DFT": [{"between": "form A and form B", "atoms_move_by_Å": [1.18, 1.18, 1.07], "saddle_above_the_lowest_form_eV": 0.3}], "energy_above_the_lowest_form_eV": {"form A": 0.0, "form B": 0.3}, "size_correction_in_the_barrier_eV": -0.01, "by_the_learned_potential_alone": {"barrier_eV": 0.2, "energies_along_the_limiting_hop_without_size_correction_eV": [0.0, 0.06, 0.15, 0.21, 0.19, 0.12, 0.07], "limiting_hop_bows_by_Å": 0.0}}, "ground_state": {"method": "r²SCAN", "program": "dft", "energy_above_hull_meV_per_atom": 0, "magnetic_order": "antiferromagnetic"}, "notes_on_the_results": {"notes": ["As the potential relaxes it, without DFT, the interstitial can rest in several forms. Form A is a pair of Pd atoms 2.36 Å apart, in place of one on a site of Pd2. Form B, which is 0.14 eV higher, is a pair of Pd atoms 2.36 Å apart, in place of one on a site of Pd1. Form C, which is 0.43 eV higher, is at (0.00, 0.00, 0.09), with 1 V at 2.07 Å and 8 Pd at 2.48 to 2.81 Å (1 atom of V has moved 1.3 Å).", "The limiting hop runs uphill nearly all the way, so the barrier is the interstitial's own energy at its upper end, from which it has next to no barrier against falling back.", "Where the potential has the limiting hop's saddle, the Pd that moves farthest has 3 Pd at 2.38 to 2.52 Å and 2 V at 2.39 Å (of the other atoms the nearest is Pd, at 2.81 Å). On the site that it leaves, its nearest Pd in the perfect crystal are 8 at 2.74 Å.", "The supercell's net moment is 0.0 μB with the interstitial at rest, and 0.2 at the saddle. Each was started from one pattern of spins, and other states of the spins or orbitals, which weren't searched, could shift the barrier.", "On the potential's interstitial and saddle, r²SCAN found forces of 0.11 eV/Å (rms). Relaxing them in r²SCAN moved atoms by up to 0.12 Å. That took 1 step for the interstitial and 1 step for the saddle.", "Of 8 candidate hops, the potential has a finished band for 3. The search dropped 1 of the 8 beforehand, for lying over about 5 eV halfway or for sliding to another resting place. Those with no finished band include one from form A to form C, in which 2 atoms move, by 2.44 and 1.18 Å, whose roughly relaxed middle lies at 0.33 eV (though its saddle is probably over 0.42).", "In the supercell the potential has 0.21 eV for the saddle that limits its own easiest path, and on the same structures, with no atom moved, a second potential, MACE-MPA-0, has 0.17 eV."]}, "run_times": {"this_property": ["The learned potential PET-OMat, relaxations and nudged elastic bands for an interstitial's hops, then single points of the smaller cell in MACE-MPA-0 (65 atoms, at least 3 paths, minima and saddles relaxed again with 321 atoms): 2.4 min on 16 vCPUs (AMD EPYC).", "The learned potential PET-OMat, finite-difference Hessian to precondition DFT's steps, 3 runs (65 atoms): 24 to 29 s each on 4 vCPUs (Intel Xeon), summing to 80 s.", "r²SCAN single point, 6 runs (65 atoms, 75 k-points, spin-polarised): 6.4 to 20 min each on 16 vCPUs (AMD EPYC), summing to 68 min.", "Together these used 19 vCPU-hours."]}}